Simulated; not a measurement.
{"formula": "MnInGaO4", "space_group": "Imma", "property": "altermagnetism and spin splitting", "method": {"name": "r²SCAN+U (U = 1.7 eV on Mn)", "program": "dft", "known_error": "Its classing of a given order agreed with a second analysis for all 137 antiferromagnets in our tests, so it is as sure as the calculated order and structure."}, "notes": ["The remaining notes are on the crystal's structure and ground state.", "In our tests on oxides of divalent Mn or Ni, the gap in r²SCAN with a U was mostly too narrow, by up to 1.8 eV.", "r²SCAN+U can choose the wrong magnetic order, or give one to a crystal that really has none."], "values": {"is_altermagnet": false, "largest_spin_moment_within_a_sphere_μB": 4.24, "best_other_order_less_best_altermagnet_meV_per_magnetic_atom": -4.4}, "structure": {"cell": {"a": 6.041, "b": 6.292, "c": 8.705}, "sites": [["Mn", "4c", 0.25, 0.25, 0.25], ["In", "4a", 0, 0, 0], ["Ga", "4e", 0, 0.25, 0.633], ["O", "8h", 0, -0.001, 0.2484], ["O", "8i", 0.2494, 0.25, 0.9986]], "relaxed_in": "r²SCAN+U (U = 1.7 eV on Mn)", "starting_structure": "a calculated one from the Alexandria database"}, "ground_state": {"method": "r²SCAN+U", "program": "dft", "energy_above_hull_meV_per_atom": 52, "magnetic_order": "antiferromagnetic"}, "notes_on_the_results": {"notes": ["In the calculated order, spins are opposed in all of the Mn–Mn pairs at 3.02 Å. The real crystal's pattern can be another.", "It isn't an altermagnet, since a translation takes one spin's atoms to the other's, which makes the two spins' bands the same at every k-point. Of the orders that were searched, the best altermagnet lies 4.4 meV per Mn higher. That compares the best order of each sort on the structure and k-points of the search's rougher runs, and so leaves out what each gains by relaxing."]}}